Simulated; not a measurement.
{"formula": "KSrAsO4·8H2O", "space_group": "I4_1md", "property": "Seebeck coefficient against doping and temperature", "of": {"carriers": "electrons"}, "method": {"name": "Boltzmann equation at a constant relaxation time, on HSE06's bands with spin–orbit coupling, as our own script fitted them to its levels and r²SCAN's", "program": "The DFT code and BoltzTraP2 26.3.1", "known_error": "In our only tests with gaps over 1 eV in r²SCAN, on three oxides and TiCoSb, whose gaps reach 2.2 eV, it fell short of all 14 measured coefficients, typically by a third. Our checks add no k-points between the lines that a note describes, so a value can occasionally be off by several times what they show, above all where many bands cross near an edge, as in a supercell."}, "notes": ["Each mass is that of one parabolic band with as many electrons and the same conductivity or Seebeck coefficient.", "The values without an axis are for grains of all orientations side by side.", "While one sign of carrier conducts, the coefficient depends on how the relaxation time changes with energy, and not on its length. The second set of values has scattering in proportion to the density of states, which in doped crystals missed measurements by more, nearly always falling short, and sometimes had the wrong sign.", "The highest power factor is sought among the dopings of 10¹⁷ to 10²¹ per cm³ that give the coefficient the carriers' own sign, and leave the Fermi level within 0.5 eV of the gap.", "Doping only moves the Fermi level in the static crystal's bands, which is crude at 10²¹ per cm³. Phonon drag and polarons are left out, and whether the crystal can be so doped or so heated isn't calculated.", "The remaining notes are on the crystal's structure and ground state.", "The gap in r²SCAN is typically 20 to 30% too narrow, by our tests."], "caution": "Some of these results are doubtful; see the notes after them.", "structure": {"cell": {"a": 7.108, "c": 23.53}, "sites": [["K", "4a", 0, 0, -0.0002], ["Sr", "4a", 0, 0, 0.1596], ["H", "16c", 0.1095, 0.3543, 0.074], ["H", "16c", 0.1099, 0.1412, 0.3465], ["H", "16c", 0.1696, 0.2289, 0.6759], ["H", "16c", 0.1743, 0.2929, 0.7385], ["As", "4a", 0, 0, 0.5828], ["O", "8b", 0, 0.1981, 0.623], ["O", "8b", 0, 0.219, 0.3375], ["O", "8b", 0, 0.2831, 0.0872], ["O", "8b", 0, 0.3013, 0.7929], ["O", "16c", 0.2313, 0.2576, 0.4559]], "relaxed_in": "r²SCAN", "starting_structure": "a calculated one from the Materials Project"}, "values": {"net_doping_per_cm3": [1e+18, 1e+19, 1e+20, 1e+21], "seebeck_coefficient_microvolt_per_K": {"300 K": [-412, -221, -72, null], "600 K": [-502, -306, -130, null], "900 K": [-556, -358, -173, null]}, "seebeck_coefficient_with_scattering_by_density_of_states_microvolt_per_K": {"300 K": [-368, -180, -47, null], "600 K": [-455, -261, -92, null], "900 K": [-506, -310, -129, null]}, "seebeck_coefficient_by_axis_microvolt_per_K": {"a": {"300 K": [-412, -221, -72, null], "600 K": [-502, -306, -130, null], "900 K": [-554, -358, -172, null]}, "c": {"300 K": [-413, -221, -73, null], "600 K": [-503, -307, -132, null], "900 K": [-558, -360, -176, null]}}, "conductivity_over_relaxation_time_1e18_per_ohm_m_s": {"300 K": [0.052, 0.52, 5.0, null], "600 K": [0.051, 0.51, 4.9, null], "900 K": [0.049, 0.49, 4.8, null]}, "conductivity_over_relaxation_time_by_axis_1e18_per_ohm_m_s": {"a": {"300 K": [0.052, 0.52, 5.0, null], "600 K": [0.05, 0.5, 4.9, null], "900 K": [0.049, 0.49, 4.7, null]}, "c": {"300 K": [0.053, 0.53, 5.1, null], "600 K": [0.052, 0.52, 5.0, null], "900 K": [0.051, 0.5, 4.9, null]}}, "fermi_level_above_the_conduction_band_bottom_eV": {"300 K": [-0.06, 0.01, 0.14, null], "600 K": [-0.17, -0.05, 0.12, null], "900 K": [-0.31, -0.12, 0.1, null]}, "conductivity_mass_in_electron_masses": {"300 K": [0.54, 0.54, 0.56, null], "600 K": [0.55, 0.56, 0.57, null], "900 K": [0.57, 0.57, 0.59, null]}, "seebeck_mass_in_electron_masses": {"300 K": [0.53, 0.53, 0.54, null], "600 K": [0.54, 0.54, 0.54, null], "900 K": [0.54, 0.54, 0.54, null]}, "highest_power_factor_over_relaxation_time_1e10_W_per_m_K2_s": {"300 K": 3.0, "600 K": 8.3, "900 K": 15}, "doping_at_that_power_factor_per_cm3": {"300 K": 3e+19, "600 K": 1e+20, "900 K": 2e+20}, "seebeck_coefficient_at_that_power_factor_microvolt_per_K": {"300 K": -131, "600 K": -133, "900 K": -136}, "gap_of_these_bands_eV": 6.34}, "ground_state": {"method": "r²SCAN", "program": "dft", "energy_above_hull_meV_per_atom": 0, "magnetic_order": "none"}, "notes_on_the_results": {"notes": ["The bands are r²SCAN's, corrected by a fit to HSE06's own levels at 33 k-points. Near the edges the fit misses a point that is left out of it by about 1 meV, on average.", "The bands have a gap of 6.34 eV, against a gap of 5.12 eV in r²SCAN with spin–orbit coupling.", "Within 0.3 eV of their bottom, the conduction bands have minima at Γ (one valley).", "The sums count the calculated bands' states within 1.2 eV of the band edges, with BoltzTraP2's limit on the Fermi function's argument (fd._FD_XMAX) set to 60. For the second set, our script finds the mean squared velocity at each energy in bins of 0.005 meV, on up to eight randomly shifted k-meshes.", "BoltzTraP2 interpolated the bands from 195 k-points that symmetry leaves distinct, and misses further points near the edges by about 1 meV. The crystal's lattice planes lie up to 11.8 Å apart, so each k-point near a band edge was put on a line of 16 across the zone, at right angles to those planes. As a check, the sums were repeated with lines of half as many, and with a Fourier series that is smoother from one line to the next, each time with other random shifts. That changes the given tables of Seebeck coefficients and conductivities by 2% or less, with a coefficient's size taken as at least 86 μV/K and at most 500.", "A null Seebeck coefficient at one doping is where the Fermi level would lie over 0.5 eV beyond the gap, which wasn't calculated."]}, "run_times": {"this_property": ["r²SCAN+SOC single point with band energies, 5 runs (62 atoms, 25 k-points): from 43 s (bands at 3 k-points) to 2.6 min (bands at 41 k-points) on 16 vCPUs (Intel Xeon), summing to 6.2 min.", "Gaussian-process model of a hybrid's correction to the bands, 3 runs: 2 to 3 s each on 4 vCPUs (Intel Xeon), summing to 7 s.", "HSE06+SOC single point with band energies, 5 runs (62 atoms, 9 k-points, bands at 6 k-points, light settings): 4.3 to 9.1 min each on 32 vCPUs (Intel Xeon), summing to 29 min.", "r²SCAN+SOC single point with band energies, 3 runs (62 atoms, 25 k-points, bands at 51 k-points): 4.5 to 7.8 min each on 16 vCPUs (Intel Xeon), summing to 18 min.", "BoltzTraP2, band interpolation and Boltzmann transport, 3 runs (62 atoms, 58 bands): from 58 s to 71 s (both of those: 195 irreducible k-points) on 4 vCPUs (Intel Xeon), summing to 3.1 min.", "BoltzTraP2, band interpolation and search for valleys (62 atoms, 58 bands, 48 irreducible k-points): 4 s on 4 vCPUs (Intel Xeon).", "Together these used 22 vCPU-hours."]}}